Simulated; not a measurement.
{"material": "GaN with Sc on 25% of the cation sites, stress-free", "series": ["GaN with n Sc on cation sites, in a cell of 48 formula units, stress-free: the number n changes", "GaN with 12 X on cation sites, in a cell of 48 formula units, stress-free: the element X changes", "GaN with 12 Sc on cation sites, in a cell of 48 formula units, stress-free: the dopants' arrangement changes"], "method": "Plane-wave PAW DFT in our DFT code, with static nuclei, in a neutral periodic cell of 48 formula units, Ga36Sc12N48. Structures were searched with the learned potential PET-MAD, which also proposed the steps, and relaxed on r²SCAN+rVV10's forces at the k-point (¼, ¼, ¼). Values in r²SCAN, PBEsol and LDA are each relaxed again in that functional, on its own lattice, and HSE06's are single points on the r²SCAN+rVV10 structures. Energies, gaps and charges are taken on four k-points that include Γ, after a search for lower electronic states, which also tries spin in the main method, and in the others if the gap is narrow. A gap is between the last filled and the first empty level there, a defect's included. The smooth cutoff is centred at 570 eV, or 510 eV in HSE06. The cell's size and c/a are free, and it keeps its hexagonal shape. The cations are in one fixed quasi-random arrangement. Coordinations are Hoppe's effective ones, with their weighted bond lengths. The dopants' and vacancies' sites aren't searched again in the reversed state, so it can differ in energy. Uniform reversal is a climbing elastic band on which the columns of atoms along c are held in step. The atoms are otherwise free. A barrier is its top over the starting state. That top wasn't tested for a second unstable direction, so a lower way may lie beside it. The polarisation is half the charge that a reversal moves along c, by Berry phases. Those phases, and the images' and the reversed state's energies, are at (¼, ¼, ¼). The steepest slope is the field along c at which the band's own path would run downhill throughout. Nothing is relaxed in a field, so it only estimates the intrinsic coercive field. Real films switch by nuclei and moving walls, at lower fields. The free path holds no atoms, and its barrier depends on the cell's size. It was searched with PET-MAD, on which its way between the saddles rests. The other methods have only the saddle that is highest in the main one.", "known_errors": ["The checks against measurements give mean differences, for r²SCAN+rVV10 unless another method is named. Our marks were set beforehand. A value's is in brackets, and changes between compositions or stresses have to be within 50% of their size, with 80% going the right way.", "The polarisation, against the remanent one of AlScN, AlBN, AlYN, AlGdN, GaScN and ZnMgO films: 7% off on 15 values (mark 10%); the changes are 37% off; 6 of 6 go the right way. This met our marks.", "The steepest slope of a uniform reversal's energy against its polarisation, in stress-free cells, against alloy films' coercive fields: 4.0 times as large on 9 values (mark 50%). This missed our marks. In clamped AlScN it's 6 times. Films switch by nuclei and moving walls.", "That slope's relative changes, against those of coercive fields: the changes are 39% off; 12 of 14 go the right way. This met our marks.", "Barriers have no measured values. Other dopants weren't checked, nor the effects of vacancies.", "VASP's r²SCAN+rVV10 differs by 1% on 6 barriers (of 228 meV per formula unit on average).", "In undoped crystals, on 24 barriers (of 409 meV per formula unit on average), the differences from the RPA are 3% for r²SCAN+rVV10, 4% for r²SCAN, 8% for PBEsol, 4% for LDA and 2% for HSE06.", "The free path is searched twice, the second time harder, and the lower sound one is kept. ", "Our DFT code warns that the Berry phases' mesh is coarse, but 2×2×4 k-points changed 7 polarisations by 0.2% at most.", "Another quasi-random arrangement of the dopants changed 12 uniform barriers by 4% on average, and 19 meV per formula unit at most."], "starting_state": {"r²SCAN+rVV10": {"a_A": 3.267, "c_A": 5.192, "c_over_a": 1.589, "mean_u": 0.3835, "least_and_most_buckling_of_a_column_A": [0.47, 0.66], "volume_per_cation_site_A3": 24.0, "by_element": {"Ga": {"coordination": 4.0, "bond_A": 1.955, "bader_charge_e": 1.65}, "Sc": {"coordination": 4.0, "bond_A": 2.075, "bader_charge_e": 1.9}, "N": {"coordination": 3.9, "bond_A": 1.978, "bader_charge_e": -1.71}}}, "gap_eV": {"r²SCAN+rVV10": 2.83, "HSE06": 3.66}}, "uniform_reversal": {"by the layered hexagonal structure": {"motion": "Each buckled layer flattens, and buckles the other way.", "barrier_meV_per_formula_unit": {"r²SCAN+rVV10": 268.2, "r²SCAN": 278.8, "PBEsol": 248.3, "LDA": 252.1, "HSE06": 276.1}, "polarisation_uC_per_cm2": {"r²SCAN+rVV10": 121.4, "r²SCAN": 121.1, "PBEsol": 121.5, "LDA": 123.7}, "steepest_slope_as_a_field_there_and_back_MV_per_cm": {"r²SCAN+rVV10": [25.6, 25.4], "r²SCAN": [26.6, 26.3], "PBEsol": [23.7, 23.5], "LDA": [24.3, 24.1]}, "reversed_state's_energy_meV_per_formula_unit": {"r²SCAN+rVV10": 2.2, "r²SCAN": 2.1, "PBEsol": 1.7, "LDA": 2.0}, "r²SCAN+rVV10": {"anions'_mean_travel_against_the_cations_A": 1.212, "effective_charge_of_an_anion_over_that_travel_e": -3.0, "images": {"charge_switched_uC_per_cm2": [0.0, 6.7, 16.5, 30.7, 52.1, 83.1, 121.6, 159.9, 190.8, 212.3, 226.4, 236.1, 242.7], "energy_meV_per_formula_unit": [0.0, 11.7, 46.2, 100.1, 168.6, 236.8, 268.1, 237.1, 168.9, 100.9, 47.7, 13.8, 2.2], "largest_force_left_eV_per_A": 0.03}}, "top": {"r²SCAN+rVV10": {"a_A": 3.414, "c_A": 4.572, "c_over_a": 1.339, "mean_u": 0.5004, "least_and_most_buckling_of_a_column_A": [-0.01, 0.0], "volume_per_cation_site_A3": 23.07, "by_element": {"Ga": {"coordination": 3.9, "bond_A": 1.983, "bader_charge_e": 1.68}, "Sc": {"coordination": 4.6, "bond_A": 2.119, "bader_charge_e": 1.9}, "N": {"coordination": 4.0, "bond_A": 2.015, "bader_charge_e": -1.74}}}, "gap_eV": {"r²SCAN+rVV10": 2.04, "HSE06": 2.81}}}}, "lowest_free_path_found": {"search": "PET-MAD relaxed 10 paths, towards 1 reversed state. The one that was kept, by its r²SCAN+rVV10 top, began as the route by the layered hexagonal structure, taken by single columns. It has 18 high summits in PET-MAD, of which r²SCAN+rVV10 refined 1.", "barrier_meV_per_formula_unit": {"r²SCAN+rVV10": 95.4, "r²SCAN": 90.7, "PBEsol": 88.7, "LDA": 94.4, "HSE06": 88.1}, "r²SCAN+rVV10": {"barrier_eV_per_cell": 4.58, "barrier_over_the_lowest_uniform_one": 0.36, "columns_at_the_top": {"under a fifth of the way": 15, "on their way": 1, "over four fifths of the way": 8}}, "top": {"r²SCAN+rVV10": {"a_A": 3.287, "c_A": 5.227, "c_over_a": 1.59, "mean_u": 0.4624, "least_and_most_buckling_of_a_column_A": [-0.67, 0.66], "volume_per_cation_site_A3": 24.45, "by_element": {"Ga": {"coordination": 3.9, "bond_A": 1.95, "bader_charge_e": 1.65}, "Sc": {"coordination": 4.0, "bond_A": 2.075, "bader_charge_e": 1.9}, "N": {"coordination": 3.9, "bond_A": 1.974, "bader_charge_e": -1.71}}}, "gap_eV": {"r²SCAN+rVV10": 2.5, "HSE06": 3.31}}}, "changes": {"from": "GaN, stress-free", "the barrier to uniform reversal by the layered hexagonal structure, in meV per formula unit": {"r²SCAN+rVV10": -222.0, "r²SCAN": -216.6, "PBEsol": -219.8, "LDA": -234.9, "HSE06": -213.6, "methods_agree_on_the_sign": "yes"}, "the barrier on the lowest free path found, in meV per formula unit": {"r²SCAN+rVV10": -30.8, "r²SCAN": -29.3, "PBEsol": -29.8, "LDA": -32.2, "HSE06": -28.3, "methods_agree_on_the_sign": "yes"}, "the polarisation that reverses by the layered hexagonal structure, in μC/cm²": {"r²SCAN+rVV10": -12.8, "r²SCAN": -12.4, "PBEsol": -12.2, "LDA": -12.9, "methods_agree_on_the_sign": "yes"}}, "r²SCAN+rVV10_structure_at_the_top_by_the_layered_hexagonal_structure": {"cell_A": [[10.241, 0.0, 0.0], [0.0, 11.826, 0.0], [0.0, 0.0, 9.144]], "fractional_positions": {"Ga": "0.9968 0.0053 0.9694; 0.1600 0.2533 0.9673; 0.0001 0.1643 0.2232; 0.1658 0.4137 0.2214; 0.9960 0.0000 0.4719; 0.1589 0.2499 0.4733; 0.9934 0.1691 0.7183; 0.1569 0.4183 0.7182; 0.9979 0.4984 0.9736; 0.0030 0.6691 0.2217; 0.1613 0.9201 0.2198; 0.9959 0.5001 0.4673; 0.1615 0.7514 0.4710; 0.9956 0.6662 0.7195; 0.1601 0.9185 0.7209; 0.3293 0.1697 0.2204; 0.4981 0.4110 0.2236; 0.5054 0.2469 0.4746; 0.3320 0.4984 0.9683; 0.5037 0.7448 0.9692; 0.5018 0.9202 0.2189; 0.5051 0.7515 0.4718; 0.5050 0.9155 0.7225; 0.8368 0.2518 0.9725; 0.6694 0.1617 0.2199; 0.6712 0.9981 0.4714; 0.8319 0.2478 0.4698; 0.6729 0.1645 0.7247; 0.8366 0.4180 0.7198; 0.6691 0.5031 0.9723; 0.8350 0.7479 0.9728; 0.8389 0.9175 0.2221; 0.6702 0.4989 0.4700; 0.8366 0.7511 0.4684; 0.6764 0.6703 0.7181; 0.8368 0.9161 0.7194", "Sc": "0.1570 0.7515 0.9692; 0.3298 0.9990 0.9708; 0.5039 0.2522 0.9754; 0.3335 0.9975 0.4697; 0.3283 0.1713 0.7197; 0.5082 0.4185 0.7200; 0.3339 0.6676 0.2209; 0.3286 0.4931 0.4696; 0.3339 0.6697 0.7184; 0.6737 0.9948 0.9709; 0.8340 0.4134 0.2223; 0.6689 0.6689 0.2238", "N": "0.9998 0.0025 0.2214; 0.1633 0.2485 0.2213; 0.9973 0.1640 0.4715; 0.1518 0.4114 0.4677; 0.9974 0.0041 0.7201; 0.1507 0.2564 0.7198; 0.9975 0.1695 0.9703; 0.1647 0.4184 0.9723; 0.0084 0.5056 0.2206; 0.1615 0.7570 0.2167; 0.0002 0.6648 0.4708; 0.1554 0.9135 0.4703; 0.9972 0.5026 0.7205; 0.1560 0.7544 0.7239; 0.9888 0.6590 0.9707; 0.1544 0.9239 0.9706; 0.3322 0.0028 0.2219; 0.5000 0.2452 0.2219; 0.3317 0.1757 0.4749; 0.5105 0.4110 0.4759; 0.3326 0.9927 0.7197; 0.5114 0.2444 0.7276; 0.3232 0.1737 0.9658; 0.5013 0.4260 0.9675; 0.3334 0.4891 0.2254; 0.5006 0.7604 0.2235; 0.3320 0.6735 0.4706; 0.5108 0.9143 0.4726; 0.3234 0.4945 0.7132; 0.5138 0.7519 0.7179; 0.3378 0.6627 0.9695; 0.5005 0.9056 0.9693; 0.6695 0.9974 0.2207; 0.8343 0.2400 0.2270; 0.6675 0.1626 0.4693; 0.8331 0.4155 0.4700; 0.6715 0.9995 0.7220; 0.8316 0.2526 0.7156; 0.6799 0.1686 0.9754; 0.8335 0.4155 0.9724; 0.6564 0.4941 0.2202; 0.8442 0.7552 0.2262; 0.6700 0.6649 0.4695; 0.8341 0.9164 0.4708; 0.6810 0.5084 0.7225; 0.8368 0.7531 0.7154; 0.6706 0.6675 0.9728; 0.8453 0.9091 0.9711"}}, "run_times": ["one route's r²SCAN+rVV10 relaxations and elastic bands in our DFT code, with starts and steps from PET-MAD (96 atoms): 686 s on 4 vCPUs (AMD EPYC).", "a search for paths with PET-MAD, and its r²SCAN+rVV10 saddles in our DFT code (96 atoms): 2,549 s on 8 vCPUs (AMD EPYC).", "a search for paths with PET-MAD, and its r²SCAN+rVV10 saddles in our DFT code (96 atoms): 5,266 s on 16 vCPUs (AMD EPYC).", "r²SCAN+rVV10 single points in our DFT code, with a search for lower electronic states and Bader charges (96 atoms): 543 s on 8 vCPUs (AMD EPYC).", "the phases, bands and saddle relaxed again in r²SCAN, in our DFT code, with steps from PET-MAD (96 atoms): 645 s on 4 vCPUs (AMD EPYC).", "r²SCAN single points in our DFT code, with a search for lower electronic states (96 atoms): 283 s on 8 vCPUs (AMD EPYC).", "the phases, bands and saddle relaxed again in PBEsol, in our DFT code, with steps from PET-MAD (96 atoms): 427 s on 4 vCPUs (AMD EPYC).", "PBEsol single points in our DFT code, with a search for lower electronic states (96 atoms): 74 s on 8 vCPUs (AMD EPYC).", "the phases, bands and saddle relaxed again in LDA, in our DFT code, with steps from PET-MAD (96 atoms): 524 s on 4 vCPUs (AMD EPYC).", "LDA single points in our DFT code, with a search for lower electronic states (96 atoms): 74 s on 8 vCPUs (AMD EPYC).", "HSE06 single points in our DFT code, with a search for lower electronic states (96 atoms): 56 s on one H200.", "r²SCAN+rVV10 single points in our DFT code, with a search for lower electronic states and Berry phases (96 atoms): 388 s on 8 vCPUs (AMD EPYC).", "r²SCAN single points in our DFT code, with a search for lower electronic states and Berry phases (96 atoms): 464 s on 8 vCPUs (AMD EPYC).", "PBEsol single points in our DFT code, with a search for lower electronic states and Berry phases (96 atoms): 101 s on 8 vCPUs (AMD EPYC).", "LDA single points in our DFT code, with a search for lower electronic states and Berry phases (96 atoms): 91 s on 8 vCPUs (AMD EPYC)."]}